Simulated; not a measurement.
{"formula": "SrCaZn2Sn2", "space_group": "P-3m1", "property": "Bader charges", "method": {"name": "r²SCAN, with Bader's analysis of the density", "program": "our DFT code", "known_error": "In our tests on over 100 crystals, our DFT code's and VASP's mean charges of an element differed by 0.01 e in the median, and by about 0.3 e at most, in perchlorates, where our DFT code's match a calculation with all the electrons."}, "notes": ["A Bader charge is not an oxidation state: in a salt it's usually smaller, and in an alloy it also counts how the atoms share the space.", "Our own script averages the atoms' charges, and gives any maximum of the density on a bond between two like atoms of a non-metal or metalloid to those atoms.", "Electrons between the atoms, as in an electride, count as an atom's unless the density has a maximum there.", "The values leave out spin–orbit coupling."], "values": {"mean_charges_e": {"Sr": 1.4, "Ca": 1.41, "Zn": -0.24, "Sn": -1.17}, "mean_basin_volumes_Å3": {"Sr": 21.2, "Ca": 15.2, "Zn": 22.5, "Sn": 39.0}}, "structure": {"cell": {"a": 4.578, "c": 8.783}, "sites": [["Sr", "1a", 0, 0, 0], ["Ca", "1b", 0, 0, 0.5], ["Zn", "2d", "1/3", "2/3", 0.2745], ["Sn", "2d", "1/3", "2/3", 0.7394]], "relaxed_in": "r²SCAN", "starting_structure": "a calculated one from the Open Quantum Materials Database"}, "ground_state": {"method": "r²SCAN", "program": "our DFT code", "energy_above_hull_meV_per_atom": 10, "magnetic_order": "none"}, "notes_on_the_results": {"notes": ["The remaining notes are on the crystal's structure and ground state.", "The crystal's relaxation began in space group P3m1 with 6 atoms in the primitive cell, and ended within 0.03 Å of the higher symmetry of space group P-3m1."]}, "run_times": {"this_property": ["Our DFT code, r²SCAN single point with Bader charges (6 atoms, 726 k-points): 14 s on 4 vCPUs (AMD EPYC)."]}}